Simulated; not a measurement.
{"step": "OSiO* → SiO* + O*", "face": "IrSi(011)", "about": "Part of a survey of atoms and small clusters of C, B, Si and P, some with N or O, which a precursor or co-reactant might leave in the thermal atomic layer deposition of IrSi on itself. The slab was cut from the crystal at rev-vdW-DF2's lattice (a = 5.556, b = 3.295, c = 6.265 Å), and is 7.4 Å thick, with its lowest 50% of atoms held and Si outermost. In rev-vdW-DF2 it had the lowest surface energy, by only 1 to 3%, of 38 endings of 9 low-index faces that aren't polar, each in its smallest cell, at chemical potentials midway between those of the film's equilibria with its two neighbouring solids. In rev-vdW-DF2's tests of this slab with Cl, CO and an adatom, a finer k-mesh than the energies' moved an energy of adsorption by up to 0.03 eV (1.6%), and more held layers by 0.07 eV (4.1%), where the percentages are of those energies' mean size.", "method": "Plane-wave PAW DFT in our DFT code. rev-vdW-DF2 made the structures and vibrations, from starts that learned potentials proposed, and r²SCAN+rVV10, optB88-vdW and RPBE are single points on those structures. optB88-vdW is close kin to rev-vdW-DF2, so their agreement shows little, and RPBE has no dispersion, so it binds large fragments too weakly. A star marks what is adsorbed. Each fragment is alone in its cell on a clean face, where a film that grows is crowded and rough. Energies are electronic, with no zero-point energy unless they say so. The slab is Ir48Si48, with its lowest 48 atoms held, in a cell of 1.57 nm² by 22.5 Å, with a dipole correction. Its k-mesh is 2×2 shifted for structures and 2×2 shifted for energies, which are extrapolated from a Gaussian smearing of 0.2 eV. Each energy had a search for lower electronic states. rev-vdW-DF2's also tested for a magnet, and the other methods have spin only where it found one. Wavenumbers are with the slab held still, so by the reduced mass the stretch of a bond to one of its atoms is too low, by up to about half where that atom is much the lighter. Reactants and products are each at their lowest found, and apart, from runs that aren't among those timed here. Atoms count as bonded within 1.22 times the sum of their covalent radii plus 0.1 Å, and hollows of different stacking aren't told apart.", "search": "The learned potential PET-MAD began 18 scans and 40 guesses with the bonds half made, and refined the lowest, which it also tried at 24 other places. Another learned potential climbed from 32 copies of the lowest tops. DFT tried 3 of the lowest paths, and a lower one may exist. Moves between sites and conformers are taken to be faster than the step. One calculator jumped between all these structures, which is the likely cause of any warning on its trajectory's energy.", "known_errors": ["Against 15 barriers of small molecules on Ru, Rh, Ir and NiAl, derived from measurements (three are those of functionals that match molecular beams, one of them RPBE), the mean absolute error was 0.41 eV (46% of the mean size) in rev-vdW-DF2, 0.50 (55%) in r²SCAN+rVV10, 0.35 (39%) in optB88-vdW and 0.16 (18%) in RPBE. On average rev-vdW-DF2 put the 7 from the gas 0.56 eV (77%) too low, the 5 splittings on the surface 0.29 eV (31%) too low and the 3 recombinations 0.28 eV (22%) too high. In rev-vdW-DF2, 29 differences between them of over 0.2 eV (0.87 on average) were 58% off, and 86% had the right sign. So rev-vdW-DF2 missed our pass mark (0.2 eV and 25%, with differences under 50% off and 85% right in sign). RPBE met it. Trends between faces are barely tested. No measured case had a halogen, a precursor or a large ligand, or was on Mo or a silicide.", "No measured case had B, Si, P, a bare cluster or a C–C scission, and the error in an energy of formation grows with each atom.", "A random 162 steps were searched again on PET-MAD alone, about three times as hard and from another seed. In rev-vdW-DF2 its top was over 0.1 eV lower (about 14% of a typical barrier) in 24, and that much higher in 11. Only 10 of the lower ones were converged saddles that lead to the products, and those were at most 0.5 eV lower.", "As a test of the program alone, VASP made r²SCAN+rVV10 single points on the same structures for 1099 steps of smaller fragments without spin. Its barriers differed from our DFT code's by a mean 0.004 eV (0.6% of their mean size), and by at most 0.03."], "outcome": "The top is a saddle that was converged on DFT's forces, with a negative curvature along its mode. DFT relaxations from its two sides gave the structures before and after it. Those could stop at 0.05 eV/Å, so either may be a shelf and no true minimum.", "top_above_the_reactants_eV": {"rev-vdW-DF2": 1.31, "r²SCAN+rVV10": 1.47, "optB88-vdW": 1.27, "RPBE": 1.2, "range": "0.27 eV, 21% of their mean size (0.20 eV without RPBE)"}, "reaction_energy_eV": {"rev-vdW-DF2": 1.22, "r²SCAN+rVV10": 1.31, "optB88-vdW": 1.23, "RPBE": 1.2, "range": "0.11 eV, 9% of their mean size (0.09 eV without RPBE)", "signs": "agree"}, "rates": {"about": "By transition-state theory, at kT/h over the highest in free energy of the top and the two sides, with no tunnelling, diffusion or count of equivalent paths. Where two fragments meet, a constant is per site, and is to be multiplied by both coverages. The adsorbate's atoms vibrate harmonically on a rigid slab, with imaginary modes and those under 50 cm⁻¹ raised to that, which understates the entropy of what is loosely bound.", "°C": [200, 300, 400], "forward": {"rev-vdW-DF2_zero_point_change_to_the_top_eV": -0.04, "rev-vdW-DF2_prefactor_over_the_top_at_300_°C_per_s": "2.0e+13", "log10_rate_constant_per_s": {"rev-vdW-DF2": [-0.2, 2.2, 3.9], "r²SCAN+rVV10": [-1.9, 0.8, 2.7], "optB88-vdW": [0.1, 2.5, 4.1], "RPBE": [0.9, 3.1, 4.7], "range": [2.8, 2.3, 2.0], "range_without_RPBE": [2.0, 1.7, 1.4]}}, "backward": {"rev-vdW-DF2_zero_point_change_to_the_top_eV": -0.01, "rev-vdW-DF2_prefactor_over_the_top_at_300_°C_per_s": "6.4e+12", "log10_rate_constant_per_s": {"rev-vdW-DF2": [12.0, 12.2, 12.3], "r²SCAN+rVV10": [11.3, 11.6, 11.8], "optB88-vdW": [12.4, 12.5, 12.6], "RPBE": [12.9, 12.9, 12.9], "range": [1.6, 1.3, 1.1], "range_without_RPBE": [1.1, 0.9, 0.8]}}}, "in_rev-vdW-DF2": {"apart": {"OSiO*": "O to 1 Si (×2); Si to 2 Ir and 2 Si", "O*": "O to 1 Ir and 1 Si", "SiO*": "O to 1 Si; Si to 2 Ir and 1 Si"}, "along_the_path": {"before": {"eV_against_the_top_on_the_structures_mesh": -1.3, "parting_O1–Si2_Å": 1.71, "bonded": "O to 1 Si (×2); Si to 2 Ir and 2 Si"}, "top": {"eV_against_the_top_on_the_structures_mesh": 0.0, "parting_O1–Si2_Å": 4.2, "bonded": "O to 1 Si (×2); Si to 2 Ir and 1 Si"}, "after": {"eV_against_the_top_on_the_structures_mesh": -0.11, "parting_O1–Si2_Å": 4.71, "bonded": "O to 1 Ir and 1 Si; Si to 2 Ir and 1 Si; O to 1 Si"}}, "at_the_top": {"bonds_to_the_slab_Å": {"O1–Si(s)": [1.57], "Si2–Ir(s)": [2.36, 2.42], "Si2–Si(s)": [2.6], "O3–Si(s)": [1.71]}, "own_bonds_Å": {"Si2–O3": 1.69}, "bader_charge_e": -1.44, "bader_charges_e": {"O1": -1.3, "Si2": 1.45, "O3": -1.59}, "work_function_eV": {"clean": 4.95, "with_it": 5.45}, "d_band_centre_of_the_bonded_atoms_when_clean_eV": -2.11, "largest_move_of_a_slab_atom_Å": 0.27, "wavenumbers_cm-1": "68i 140 151 225 254 294 543 729 824", "structure_Å": "O1 0.00 0.00 1.61; Si2 -4.14 -0.65 1.27; O3 -3.85 -2.25 1.70; Si(s) -0.74 -0.25 0.25; Ir(s) -2.97 -0.56 -0.79; Ir(s) -5.60 0.45 -0.33; Si(s) -3.28 -2.86 0.20"}}, "run_times": ["a search for a fragment's poses with the learned potential PET-MAD (99 atoms): 469 s on 16 vCPUs (AMD EPYC).", "a search for a step's saddles with the learned potential PET-MAD (99 atoms): 439 s on 16 vCPUs (AMD EPYC).", "rev-vdW-DF2 search for a saddle and its ends in our DFT code, with the learned potential PET-MAD choosing the steps (99 atoms): 5,136 s on 16 vCPUs (Intel Xeon).", "rev-vdW-DF2 relaxation of a slab in our DFT code (96 atoms): 55 s on 16 vCPUs (AMD EPYC).", "rev-vdW-DF2 single point on a slab in our DFT code, with a search for lower electronic states, 3 runs (96 to 99 atoms): 24 to 261 s each on 16 vCPUs (AMD EPYC).", "r²SCAN+rVV10 single point on a slab in our DFT code, with a search for lower electronic states, 2 runs (96 to 99 atoms): 126 to 143 s each on 16 vCPUs (AMD EPYC).", "optB88-vdW single point on a slab in our DFT code, with a search for lower electronic states, 2 runs (96 to 99 atoms): 24 to 42 s each on 16 vCPUs (AMD EPYC).", "RPBE single point on a slab in our DFT code, with a search for lower electronic states, 2 runs (96 to 99 atoms): 22 to 42 s each on 16 vCPUs (AMD EPYC).", "searches for saddles and their ends with a learned potential, and not DFT (99 atoms): 34 s on one shared H100.", "rev-vdW-DF2 force constants of an adsorbate by finite differences in our DFT code (99 atoms): 464 s on 16 vCPUs (Intel Xeon)."]}